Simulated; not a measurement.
{"formula": "Ba4BiSbO", "space_group": "Cmcm", "property": "electric field gradients and quadrupole couplings", "method": {"name": "r²SCAN+rVV10", "program": "dft", "known_error": "In our tests on 74 crystals, 83 quadrupole couplings of various elements lay typically 10% from the measured ones, and within 25% four times in five, though small ones can be far off."}, "notes": ["The gradients are for atoms at rest. Vzz is the tensor's principal value of largest size. A coupling is the size of eQVzz/h, for the isotope's tabulated quadrupole moment Q (Stone, IAEA, INDC(NDS)-0833, 2021, and for Bi arXiv:2503.19488). A site's number counts its element's sites in the structure's order. The gradients are calculated with harder PAW data than usual, which can change the gradients at elements other than Bi by about a tenth.", "Spin–orbit coupling is left out, which can move the gradients at and beside Bi and Sb. In our tests it moved some heavy elements' by next to nothing, and Bi's in Bi₂Se₃ by over half.", "The remaining notes are on the crystal's structure and ground state.", "The ground state's two gaps alone don't show whether spin–orbit coupling has inverted the bands.", "Without spin–orbit coupling, the gap in r²SCAN+rVV10 of a compound of Pb, Bi or Po can be far wider than the real one, as it is in PbTe and Bi₂Te₃.", "With spin–orbit coupling a gap in r²SCAN+rVV10 is usually too narrow, unless the bands are inverted, so it needn't be nearer the real one than the gap without."], "caution": "Some of these results are doubtful; see the notes after them.", "values": {"sites": {"Ba1": {"Vzz_1e21_V_per_m2": 2.24, "asymmetry": 0.49, "isotope": "137Ba", "quadrupole_coupling_size_MHz": 12.8, "highest_NQR_line_MHz": 6.63}, "Ba2": {"Vzz_1e21_V_per_m2": -4.95, "asymmetry": 0.14, "isotope": "137Ba", "quadrupole_coupling_size_MHz": 28.2, "highest_NQR_line_MHz": 14.2}, "Ba3": {"Vzz_1e21_V_per_m2": -18.4, "asymmetry": 0.3, "isotope": "137Ba", "quadrupole_coupling_size_MHz": 105, "highest_NQR_line_MHz": 53.3}, "Bi": {"Vzz_1e21_V_per_m2": -8.79, "asymmetry": 0.88, "Vzz_axis": "along b (towards a neighbouring Ba)", "isotope": "209Bi", "quadrupole_coupling_size_MHz": 89.7, "highest_NQR_line_MHz": 14.0}, "Sb": {"Vzz_1e21_V_per_m2": -5.04, "asymmetry": 0.75, "isotope": "121Sb", "quadrupole_coupling_size_MHz": 66.1, "highest_NQR_line_MHz": 18.2}, "O": {"Vzz_1e21_V_per_m2": 4.59, "asymmetry": 0.0, "isotope": "17O", "quadrupole_coupling_size_MHz": 2.84, "highest_NQR_line_MHz": 0.852}}}, "structure": {"cell": {"a": 7.437, "b": 18.436, "c": 7.442}, "sites": [["Ba", "4c", 0, 0.0743, 0.25], ["Ba", "4c", 0, 0.4157, 0.25], ["Ba", "8d", 0.25, 0.25, 0], ["Bi", "4c", 0, 0.6108, 0.25], ["Sb", "4c", 0, 0.8864, 0.25], ["O", "4c", 0, 0.2603, 0.25]], "relaxed_in": "r²SCAN+rVV10", "starting_structure": "a calculated one from the Alexandria database"}, "ground_state": {"method": "r²SCAN+rVV10", "program": "dft", "energy_above_hull_meV_per_atom": 7, "magnetic_order": "none"}, "notes_on_the_results": {"notes": ["By Löwdin's projections, Bi's p orbital along the axis of Vzz holds 1.33 electrons, and the two across it 1.32 each on average. These counts move charge from anions to cations, so they compare only between sites with like neighbours, and to about 0.03 electron. In our tests an imbalance of under 0.2 electron followed the gradient poorly.", "Where the asymmetry is near 1, Vzz's sign and axis say little.", "The remaining notes are on the crystal's structure and ground state.", "The crystal lies 7 meV per atom above another structure of this formula, one from OQMD in space group I4mm."]}, "run_times": {"this_property": ["r²SCAN+rVV10 single point with electric field gradients (14 atoms, 72 k-points, 800 eV cutoff): 2.7 min on 4 vCPUs (AMD EPYC).", "r²SCAN+rVV10 single point (14 atoms, 72 k-points): 53 s on 4 vCPUs (AMD EPYC).", "Together these used 14 vCPU-minutes."]}}